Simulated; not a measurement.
{"formula": "SrFe2IrO6(O2)", "space_group": "P-1", "property": "phonon spectrum", "method": {"name": "harmonic phonons by finite displacements in r²SCAN+U", "program": "Our DFT code for the forces and phonopy 4.13 for the interpolation, with our own scripts for the force constants and sums", "known_error": "In our tests of r²SCAN, 11 of 136 crystals with a measured structure had an imaginary mode, and in 7 crystals whose lowest mode was at 20i to 73i cm⁻¹, VASP's lay within 9 cm⁻¹ of it."}, "notes": ["The force constants are from frozen waves at 8 distinct wavevectors, on a superlattice that is at least 9 Å across. The softest waves were calculated again with more k-points.", "The electrons are smeared by 0.15 eV, which weakens any anomaly that comes from the Fermi surface.", "The zone's boundary is listed only where a wave doubles the cell.", "r²SCAN can invent an imaginary mode in a magnetic metal: in our test it gave a stable ferromagnet (hcp Co) a large one, in two programs.", "The k-points can move a metal's low modes far: in our tests a denser mesh raised one by half in one metal, and made a large imaginary one real in another.", "The dispersion's lines are in the reciprocal axes of the conventional cell, and run from Γ up to the wave that doubles the primitive cell. A point with * is interpolated, which is least sure for the lowest branches, and can make a real mode imaginary. On a superlattice under 10 Å across, a low mode with * can be off by half or more, as one was in our test of HfVGe.", "A negative frequency is an imaginary one.", "Wavevectors q are in the reciprocal axes of the conventional cell.", "The values leave out spin–orbit coupling.", "The remaining notes are on the crystal's structure and ground state.", "The ground state's two gaps alone don't show whether spin–orbit coupling has inverted the bands.", "The magnetic orders were compared without spin–orbit coupling, which is strong on Ir, and can change which is lowest.", "r²SCAN+U can choose the wrong magnetic order, or give one to a crystal that really has none."], "caution": "Some of these results are doubtful; see the notes after them.", "values": {"has_imaginary_modes": true, "most_imaginary_frequency_cm-1": -34, "most_imaginary_at": "q = (0, 0, 1/2)", "highest_frequency_cm-1": 894, "optical_frequencies_at_gamma_cm-1": [29, 70, 70, 142, 144, 155, 161, 174, 202, 208, 221, 224, 264, 272, 288, 296, 302, 392, 399, 418, 428, 448, 466, 468, 509, 522, 565, 610, 620, 626, 674, 775, 894], "frequencies_at_zone_boundary_cm-1": {"q = (0, 0, 1/2)": [-34, 34, 46, 54, 79, 94, 120, 148, 156, 168, 176, 183, 214, 221, 247, 268, 272, 287, 298, 303, 393, 398, 404, 435, 443, 473, 478, 516, 536, 565, 611, 620, 623, 700, 761, 894], "q = (1/2, 1/2, 1/2)": [10, 63, 71, 89, 99, 118, 139, 160, 162, 165, 174, 215, 222, 222, 231, 244, 248, 276, 298, 358, 376, 380, 415, 420, 448, 459, 492, 495, 521, 576, 589, 612, 682, 713, 760, 890], "q = (0, 1/2, 0)": [28, 78, 101, 119, 121, 130, 143, 148, 160, 164, 180, 183, 212, 216, 245, 247, 252, 258, 279, 360, 371, 373, 392, 422, 447, 482, 483, 507, 524, 581, 631, 640, 653, 740, 743, 891], "q = (1/2, 1/2, 0)": [30, 69, 83, 85, 95, 106, 118, 144, 171, 179, 199, 212, 217, 224, 232, 235, 240, 251, 297, 358, 372, 392, 430, 433, 437, 472, 486, 492, 498, 578, 588, 612, 674, 718, 764, 890], "q = (1/2, 0, 0)": [40, 78, 99, 118, 122, 134, 144, 145, 163, 170, 180, 181, 213, 215, 242, 251, 253, 263, 278, 358, 370, 376, 393, 423, 445, 482, 484, 502, 523, 583, 630, 639, 647, 740, 744, 890], "q = (1/2, 0, 1/2)": [48, 79, 84, 109, 115, 142, 146, 150, 159, 170, 174, 192, 216, 233, 236, 248, 255, 265, 292, 354, 357, 370, 399, 404, 442, 483, 486, 492, 545, 586, 630, 638, 657, 727, 742, 890], "q = (0, 1/2, 1/2)": [52, 72, 78, 101, 115, 142, 144, 148, 158, 167, 176, 187, 219, 234, 245, 250, 250, 260, 288, 348, 357, 366, 402, 406, 443, 485, 488, 490, 548, 585, 631, 639, 662, 728, 741, 890]}, "dispersion_cm-1": {"(ζ, 0, 0)": {"ζ = 0": [0, 0, 0, 29, 70, 70, 142, 144, 155, 161, 174, 202, 208, 221, 224, 264, 272, 288, 296, 302, 392, 399, 418, 428, 448, 466, 468, 509, 522, 565, 610, 620, 626, 674, 775, 894], "ζ = 1/4*": [30, 57, 70, 86, 94, 119, 144, 149, 152, 160, 177, 182, 213, 225, 237, 257, 267, 282, 288, 315, 387, 394, 396, 428, 443, 469, 487, 501, 523, 575, 618, 630, 660, 669, 776, 892], "ζ = 1/2": [40, 78, 99, 118, 122, 134, 144, 145, 163, 170, 180, 181, 213, 215, 242, 251, 253, 263, 278, 358, 370, 376, 393, 423, 445, 482, 484, 502, 523, 583, 630, 639, 647, 740, 744, 890]}, "(0, ζ, 0)": {"ζ = 0": [0, 0, 0, 29, 70, 70, 142, 144, 155, 161, 174, 202, 208, 221, 224, 264, 272, 288, 296, 302, 392, 399, 418, 428, 448, 466, 468, 509, 522, 565, 610, 620, 626, 674, 775, 894], "ζ = 1/4*": [32, 60, 71, 79, 101, 115, 142, 145, 153, 158, 178, 181, 214, 224, 238, 259, 263, 279, 284, 317, 389, 393, 396, 427, 443, 470, 490, 500, 524, 576, 617, 632, 663, 666, 776, 892], "ζ = 1/2": [28, 78, 101, 119, 121, 130, 143, 148, 160, 164, 180, 183, 212, 216, 245, 247, 252, 258, 279, 360, 371, 373, 392, 422, 447, 482, 483, 507, 524, 581, 631, 640, 653, 740, 743, 891]}, "(0, 0, ζ)": {"ζ = 0": [0, 0, 0, 29, 70, 70, 142, 144, 155, 161, 174, 202, 208, 221, 224, 264, 272, 288, 296, 302, 392, 399, 418, 428, 448, 466, 468, 509, 522, 565, 610, 620, 626, 674, 775, 894], "ζ = 1/4*": [-20, 22, 34, 55, 65, 82, 131, 147, 151, 163, 178, 195, 211, 220, 239, 265, 272, 288, 297, 302, 396, 400, 411, 426, 445, 469, 473, 513, 530, 565, 611, 619, 625, 686, 768, 894], "ζ = 1/2": [-34, 34, 46, 54, 79, 94, 120, 148, 156, 168, 176, 183, 214, 221, 247, 268, 272, 287, 298, 303, 393, 398, 404, 435, 443, 473, 478, 516, 536, 565, 611, 620, 623, 700, 761, 894]}}, "density_of_states": {"bin_width_cm-1": 50, "percent_of_modes": [3, 8, 11, 11, 10, 9, 2, 8, 7, 7, 4, 3, 6, 4, 2, 2, 0, 3], "percent_imaginary": 0.4}, "mean_frequency_cm-1": null, "zero_point_energy_meV_per_atom": null, "vibrational_entropy_J_per_K_mol_atoms": null, "isochoric_heat_capacity_J_per_K_mol_atoms": null}, "structure": {"cell": {"a": 4.549, "b": 4.581, "c": 7.093, "alpha": 90.93, "beta": 89.72, "gamma": 91.47}, "sites": [["Sr", "1a", 0, 0, 0], ["Fe", "2i", 0.4819, 0.5149, 0.3008], ["Ir", "1b", 0, 0, 0.5], ["O", "2i", 0.2168, 0.1837, 0.2993], ["O", "2i", 0.1991, 0.2056, 0.7031], ["O", "2i", 0.2846, 0.7001, 0.5069], ["O", "2i", 0.3792, 0.591, 0.0335]], "relaxed_in": "r²SCAN+U (U = 2.5 eV on Fe)", "starting_structure": "a calculated one from the Alexandria database"}, "ground_state": {"method": "r²SCAN+U", "program": "our DFT code", "energy_above_hull_meV_per_atom": 142, "magnetic_order": "antiferromagnetic"}, "notes_on_the_results": {"notes": ["There are imaginary modes at 1 of the 8 wavevectors that were calculated. The lowest calculated mode is 34i cm⁻¹ at q = (0, 0, 1/2). It has 72% of its kinetic energy on Sr and 26% on O. Sr moves furthest. So the crystal, as calculated, would distort at 0 K, unless zero-point motion prevents it. Heat can make such a structure stable, which harmonic phonons can't show.", "The sums over the modes don't count as values, since they need every mode to be real. With every imaginary mode, which is 0.4% of all, taken as a real one of the same size, the sums over the zone give a mean frequency of 345 cm⁻¹, a zero-point energy of 64.1 meV per atom, and at 298 K an entropy of 21.8 and a heat capacity of 19.3 J/(K·mol of atoms). The lowest gap in the spectrum runs from 548 to 563 cm⁻¹.", "It's calculated as a metal, without LO–TO splitting, so if the real crystal has a gap, the top of each band of modes may be too low.", "The forces are those of its calculated antiferromagnetic order at 0 K.", "The remaining notes are on the crystal's structure and ground state.", "The crystal comes out as a metal with its U, which suits insulators: a U favours moments, and an order of charges or orbitals that would open a gap can be missed."]}, "run_times": {"this_property": ["Our DFT code, r²SCAN+U single point, 257 runs (spin-polarised): from 29 s (24 atoms, 240 k-points) to 14 min (48 atoms, 256 k-points) on 16 vCPUs, summing to 15 h.", "phonopy, phonon spectrum and thermal properties from given force constants (12 atoms): 2 s on 4 vCPUs (Intel Xeon).", "phonopy, phonon density of states from given force constants (12 atoms): 2 s on 4 vCPUs (Intel Xeon).", "phonopy, phonon dispersion from given force constants (12 atoms): 1 s on 4 vCPUs (Intel Xeon).", "Together these used 244 vCPU-hours."]}}